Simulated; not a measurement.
{"material": "A free film of α (corundum, R-3c) Ga2O3 with (0001) faces, 6 layers of cations thick, at its crystal's own lattice, with 2 × (H2O taken up) on each face of the cell", "series": ["A free film of α (corundum, R-3c) Ga2O3 with (0001) faces, 6 layers of cations thick, at its crystal's own lattice, with both faces ended alike. What changes is the ending.", "A free film of α (corundum, R-3c) Ga2O3 with (0001) faces, 6 layers of cations thick, at its crystal's own lattice, with n × (H2O taken up) on each face of the cell. What changes is the number n."], "method": "Plane-wave PAW DFT in VASP 6.6.1, with static nuclei and a 600 eV cutoff, on a neutral periodic film of Ga12O22H8 with 14 Å of vacuum and a dipole correction. It was cut from the crystal's r²SCAN+rVV10 structure (indexed on a cell of 4.991, 4.991 and 13.437 Å at 90.0°, 90.0° and 120.0°), with a face of 4.991 × 4.991 Å at 60.0°. Energies are on a 2×4 k-mesh that is shifted off Γ. Levels are on a 4×4 one with Γ, which can miss a band's edge, and so are HSE06's energies, as differences from r²SCAN+rVV10's. One-shot HSE06 is HSE06's energy and levels on r²SCAN+rVV10's orbitals, without self-consistency. There is no vibrational energy, substrate or electrode. The learned potential PET-MAD, with an electrostatic term of ours, relaxed 1298 arrangements of a face on 2 cuts of the crystal, with the inside held, and then 80 whole films. With its steps, r²SCAN+rVV10 relaxed 3 structures, and this is the lowest that keeps the phase. The others ended +0.02 and +0.03 eV from it. No larger cell was searched, and no other phase unless the film fell into it. Every atom was free, with no symmetry. The other functionals' values are single points on that structure and on its crystal's. By our own marks, a film keeps its phase if at most a twentieth of its middle layers' bonds break, as few are new, and as vectors they lie within 0.35 Å of the crystal's on average. A bond that moves by over 1.2 Å counts as broken.", "known_errors": ["r²SCAN+rVV10's adsorption energies of water, with no vibrations, against 10 heats measured on oxides' powders: 39% off on average (our mark is 25%), and 10 are too large in size; the changes between them are 59% off (mark 50%), and 26 of 33 go the right way. This missed our marks.", "r²SCAN+rVV10's adsorption energies of water and ammonia, with no vibrations, against 6 from thermal desorption off single faces of TiO2 and MgO: 24% off on average (our mark is 25%), and 5 are too large in size; the changes between them are 40% off (mark 50%), and 6 of 6 go the right way. This met our marks.", "r²SCAN+rVV10's surface energies with water, against 7 measured on powders: 62% off on average (our mark is 25%), and 0 are too large in size; the changes between them are 92% off (mark 50%), and 13 of 17 go the right way. This missed our marks.", "The crystals' ionisation energies in HSE06, one-shot or self-consistent, against 9 from photoemission on oxides and GaN: 7% off on average (our mark is 10%), and 3 are too large in size; the changes between them are 71% off (mark 50%), and 24 of 27 go the right way. This missed our marks.", "A search with twice the effort, from another seed, found a lower form, by over 0.02 J/m², in 3 of 34 films with an ending or moved ions that keep their phase. The largest gain was 0.09 J/m², or 8% of their mean surface energy.", "The records give the forms so found, but a film with no such start may have missed as much.", "With hydrogen on the faces, the levels depend on which of several nearly tied arrangements is lowest. In 33 of our first 94 watered films with several forms, those within 0.1 eV of each other differed by over 0.5 eV in the vacuum's step, and by up to 1.9 eV, or 30% of an ionisation energy.", "In PBEsol, Quantum ESPRESSO's energies for each area differ from VASP's by 1.1% on average, in 82 of our bare films.", "On average over the 11 of our bare Ga2O3 films that had both, one-shot HSE06 differs from self-consistent HSE06 by 0.3% in the energy for each area, +0.09 eV (+1.2%) in the ionisation energy and +0.02 eV (+0.5%) in the gap."], "doubts": ["Some of these results are doubtful; see the notes after them."], "thickness_at_the_crystal's_density_nm": 1.34, "r²SCAN+rVV10_phase": "Of the 48 bonds that its middle has as cut, it has broken 0, and it has made 0 new. As vectors they lie 0.05 Å from the crystal's. The coordination there is 5.7. So it keeps its phase.", "energies": {"about": "The film's energy over that of its crystal and the gases, for the area of its two faces, so it's their mean. The cell takes up 4 H2O, as free molecules at 0 K.", "surface_energy_J_per_m2": {"r²SCAN+rVV10": -0.332, "r²SCAN": -0.401, "PBEsol": -0.538, "LDA": -0.856, "one-shot HSE06": -0.382}, "the_compound's_usual_phase": "β (C2/m)", "the_film's_energy_over_that_phase's_crystal_and_the_gases_meV_per_cation": {"r²SCAN+rVV10": -75.7, "r²SCAN": -61.4, "PBEsol": -96.0, "LDA": -198.2, "one-shot HSE06": -13.3}, "its_own_crystal's_part_of_that_meV_per_cation": {"r²SCAN+rVV10": -1.3, "r²SCAN": 28.6, "PBEsol": 24.7, "LDA": -6.1, "one-shot HSE06": 72.4}, "coverage": "9.27 × (H2O taken up) per nm²", "energy_of_the_change_from_the_bare_film_eV": {"for": "each (H2O taken up)", "r²SCAN+rVV10": -1.234, "r²SCAN": -1.119, "PBEsol": -1.109, "LDA": -1.447, "one-shot HSE06": -0.974, "methods_agree_on_the_sign": "yes"}}, "r²SCAN+rVV10_stress": {"about": "The film's stress beyond its crystal's, as the mean of its two faces. It's positive where a face would shrink, and x is along the cell's first axis.", "surface_stress_N_per_m": {"xx": -1.59, "yy": -1.31, "xy": 1.41}}, "levels_eV": {"the_top's_vacuum_over_the_bottom's": {"r²SCAN+rVV10": 0.0, "r²SCAN": 0.0, "PBEsol": 0.0, "LDA": 0.0}, "about_the_edges": "Against the vacuum beside each face. The film's own edges are its last filled and first empty levels, wherever in the film they lie. The crystal's edges are those of the bulk, placed by the mean potential at the middle layers' cations, so they leave out surface states and confinement.", "the_film's_own_edges": {"r²SCAN+rVV10": {"top": {"ionisation_energy": 7.3, "electron_affinity": 3.57}, "bottom": {"ionisation_energy": 7.3, "electron_affinity": 3.57}, "gap": 3.73}, "one-shot HSE06": {"top": {"ionisation_energy": 8.13, "electron_affinity": 3.27}, "bottom": {"ionisation_energy": 8.13, "electron_affinity": 3.26}, "gap": 4.87}}, "the_crystal's_edges": {"r²SCAN+rVV10": {"top": {"ionisation_energy": 7.42, "electron_affinity": 3.9}, "bottom": {"ionisation_energy": 7.41, "electron_affinity": 3.9}, "gap": 3.51}, "one-shot HSE06": {"top": {"ionisation_energy": 8.2, "electron_affinity": 3.6}, "bottom": {"ionisation_energy": 8.2, "electron_affinity": 3.6}, "gap": 4.6}}, "change_in_the_crystal's_ionisation_energy_from_the_bare_film_as_the_faces'_mean": {"r²SCAN+rVV10": 0.18, "one-shot HSE06": 0.17, "methods_agree_on_the_sign": "yes"}}, "r²SCAN+rVV10_structure": {"about": "Coordinations are Hoppe's effective ones, with their weighted bond lengths. An anion's charge is Bader's, with its hydrogens'. A face's anions are those down to 1.2 Å under its outer layer of cations. As cut, each layer has cations at more than one height, and the spacings are between the layers' mean heights, not between single planes.", "space_group_within_0.05_A": "P-1", "its_cut_leaves_two_like_faces": true, "the_crystal": {"coordination": 5.7, "bond_A": 1.984, "bader_charge_e": 1.98, "anions": ["6 O on 4 cations at 2.00 Å, -1.32 e"]}, "layers_of_cations_from_the_top": {"coordination": [4.8, 5.7, 5.7, 5.7, 5.7, 4.8], "bond_A": [1.912, 1.984, 1.984, 1.984, 1.984, 1.911], "bader_charge_e": [1.95, 1.98, 1.97, 1.97, 1.98, 1.95]}, "spacings_between_them_A": [2.042, 2.294, 2.236, 2.293, 2.042], "their_changes_from_the_crystal's_percent": [-8.8, 2.4, -0.2, 2.4, -8.8], "each_face's_anions_and_any_foreign_ones_inside": {"top": ["2 O on 3 cations at 1.89 Å, -1.30 e", "1 OH on 1 cation at 1.83 Å, -0.65 e", "1 OH on 3 cations at 2.03 Å, -0.66 e", "1 OH2 on 0 cations, +0.01 e"], "bottom": ["2 O on 3 cations at 1.89 Å, -1.30 e", "1 OH on 1 cation at 1.83 Å, -0.65 e", "1 OH on 3 cations at 2.03 Å, -0.66 e", "1 OH2 on 0 cations, +0.01 e"]}, "cell_A": [[4.991, 0.0, 0.0], [2.495, 4.322, 0.0], [0.0, 0.0, 30.8]], "fractional_positions": {"H": "0.4737 0.2193 0.7735; 0.0664 0.7390 0.7698; 0.0509 0.0598 0.7621; 0.8069 0.9461 0.7128; 0.5320 0.3859 0.2872; 0.2887 0.2714 0.2379; 0.2731 0.5923 0.2302; 0.8658 0.1121 0.2265", "O": "0.9269 0.9585 0.7625; 0.2685 0.3295 0.7608; 0.6822 0.9879 0.6852; 0.9811 0.3115 0.6803; 0.3090 0.6848 0.6801; 0.3667 0.9685 0.6096; 0.9684 0.6706 0.6091; 0.6736 0.3477 0.6084; 0.0336 0.3329 0.5365; 0.3356 0.6367 0.5365; 0.6368 0.0289 0.5358; 0.7016 0.3033 0.4643; 0.0029 0.6956 0.4636; 0.3048 0.9993 0.4635; 0.6650 0.9847 0.3916; 0.3702 0.6618 0.3909; 0.9719 0.3638 0.3904; 0.0298 0.6475 0.3199; 0.3577 0.0209 0.3197; 0.6567 0.3444 0.3148; 0.0709 0.0021 0.2392; 0.4126 0.3728 0.2376", "Ga": "0.3023 0.3459 0.7017; 0.6618 0.6522 0.6524; 0.0091 0.9943 0.6393; 0.3331 0.3334 0.5822; 0.6696 0.6666 0.5627; 0.0016 0.9998 0.5100; 0.3367 0.3324 0.4901; 0.6688 0.6658 0.4374; 0.0054 0.9992 0.4178; 0.3296 0.3381 0.3607; 0.6770 0.6803 0.3476; 0.0366 0.9864 0.2983"}}, "notes_on_the_results": {"doubts": ["Some of its molecules are on no cation, and can turn at little cost, so its levels and the vacuum's step are those of just one of many nearly tied arrangements."]}, "run_times": ["a crystal's r²SCAN+rVV10 relaxation in VASP, with steps from PET-MAD, 2 runs (10 atoms): 616 to 629 s each on 16 vCPUs (AMD EPYC).", "a search of the faces with the learned potential PET-MAD, 8 runs (30 to 42 atoms): 75 to 527 s each on 16 vCPUs (AMD EPYC, Intel Xeon).", "a film's r²SCAN+rVV10 relaxation in VASP, with steps from PET-MAD, 4 runs (30 to 42 atoms): 682 to 1,239 s each on 16 vCPUs (AMD EPYC).", "relaxations with the learned potential PET-MAD, 3 runs (30 to 42 atoms): 22 to 44 s each on 8 vCPUs (AMD EPYC).", "a film's single points in VASP, in r²SCAN+rVV10, r²SCAN, PBEsol and the LDA, with Bader's charges by critic2, 2 runs (30 to 42 atoms): 481 to 1,436 s each on 16 vCPUs (AMD EPYC, Intel Xeon).", "a film's one-shot HSE06 single point in VASP, after one in r²SCAN+rVV10, 2 runs (30 to 42 atoms): 1,054 to 1,384 s each on 16 vCPUs (AMD EPYC).", "a crystal's single points in VASP, in r²SCAN+rVV10, r²SCAN, PBEsol and the LDA, with Bader's charges by critic2 (10 atoms): 404 s on 8 vCPUs (AMD EPYC).", "a crystal's one-shot HSE06 single point in VASP, after one in r²SCAN+rVV10, 3 runs (10 atoms): 357 to 464 s each on 16 vCPUs (AMD EPYC, Intel Xeon).", "a crystal's single points in VASP, in r²SCAN+rVV10, r²SCAN, PBEsol and the LDA, with Bader's charges by critic2, 2 runs (10 atoms): 281 to 400 s each on 16 vCPUs (AMD EPYC, Intel Xeon).", "a molecule's r²SCAN+rVV10 relaxation in VASP, and its single points in the other functionals (3 atoms): 457 s on 16 vCPUs (AMD EPYC)."]}